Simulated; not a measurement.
{"series": "Displacing Mo, bonded to 6 S, in MoS2 (2H structure)", "what_changes": "the kick's direction (indexed in hexagonal axes)", "about": "These values are gathered from the members' own records, and the series may have further members that aren't given here. A pair of members is compared in the methods that have both. The methods disagree on it if two put it in opposite orders, each by more than any stated margin, and it's otherwise too close to tell if one is within that margin. Signs are counted likewise. A percentage is null where the mean size is within the margin. Agreement between methods doesn't show that they're right.", "quantities": [{"quantity": "the threshold displacement energy for any lasting damage, in eV", "methods_and_checks": ["Molecular dynamics in r²SCAN, in VASP, from rest, in cells of about 140 to 200 atoms. The damage may be among any of the crystal's elements, and not only the struck one. In crystals of this sort these thresholds haven't been checked against measurements. In oxides, the same method's least thresholds for O came out 60% and 72% under two measured ones."], "members": [{"member": "about 3° off [0 0 0 1], 48° from pointing at a bonded neighbour", "note": "This is the bulk crystal, in which the next layer stops an atom that would leave a monolayer.", "r²SCAN": 15.0}, {"member": "about 3° off [1 1 −2 0], 46° from pointing at a bonded neighbour", "note": "This direction was run again in a slightly larger cell of another shape. The first, which other directions use, repeats along the kick after only five metal atoms, and in MoS2 and WS2 kicks slid that whole endless row, which passed for damage. This is the bulk crystal, in which the next layer stops an atom that would leave a monolayer. At 42.8 eV a Mo–Mo distance fell to 1.58 Å, where these PAW files put two free atoms' energy 1.4 eV (3% of the kick) under that with all electrons. At 51.4 eV a Mo–Mo distance fell to 1.51 Å, where these PAW files put two free atoms' energy 2.1 eV (4% of the kick) under that with all electrons. At 56.3 eV a Mo–Mo distance fell to 1.48 Å, where these PAW files put two free atoms' energy 2.5 eV (4% of the kick) under that with all electrons. At 42.8 eV an atom ends 0.68 bonds from its own site, close to where that site would count as empty or not, so the threshold for a vacancy may rest on our choice of that limit. At 56.3 eV one of the 2 sites that count as empty has its own atom only 0.83 bonds away, so there may be one vacancy fewer. The damage at 42.8 eV lies in a narrow window, since the next stronger kick that was tried, 51.4 eV, left none.", "r²SCAN": 41.0}, {"member": "about 3° off [1 0 −1 0], 65° from pointing at a bonded neighbour", "note": "In this direction the damage was watched three times as long as in others, since that of one kick had healed, or seemed to change, after the usual time. This is the bulk crystal, in which the next layer stops an atom that would leave a monolayer. At 51.4 eV a site of Mo is filled only by an atom of S that is 0.53 bonds from it, and could also be called empty, so the threshold for a vacancy may rest on our rule for an empty site.", "r²SCAN": 49.1}, {"member": "about 3° off [−1 0 1 0], 38° from pointing at a bonded neighbour", "note": "This is the bulk crystal, in which the next layer stops an atom that would leave a monolayer. At 42.8 eV a site of Mo is filled only by an atom of S that is 0.53 bonds from it, and could also be called empty, so the threshold for a vacancy may rest on our rule for an empty site. At 46.9 eV a site of S is filled only by an atom of Mo that is 0.51 bonds from it, and could also be called empty, so the threshold for a vacancy may rest on our rule for an empty site. ", "r²SCAN": 41.0}, {"member": "about 3° off the line of one of its bonds, towards that neighbour, 3° from pointing at a bonded neighbour", "note": "This is the bulk crystal, in which the next layer stops an atom that would leave a monolayer.", "r²SCAN": 16.4}, {"member": "about 3° off the line of one of its bonds, away from that neighbour, 42° from pointing at a bonded neighbour", "note": "This is the bulk crystal, in which the next layer stops an atom that would leave a monolayer.", "r²SCAN": 26.0}, {"member": "random direction 1, along [−0.32 1 −0.68 −0.47], 16° from pointing at a bonded neighbour", "note": "The site that is emptied is one of S. This is the bulk crystal, in which the next layer stops an atom that would leave a monolayer.", "r²SCAN": 21.6}, {"member": "random direction 2, along [−1 0.52 0.48 0.11], 36° from pointing at a bonded neighbour", "note": "This is the bulk crystal, in which the next layer stops an atom that would leave a monolayer.", "r²SCAN": 31.1}, {"member": "random direction 3, along [1 −0.71 −0.29 −0.73], 24° from pointing at a bonded neighbour", "note": "This is the bulk crystal, in which the next layer stops an atom that would leave a monolayer.", "r²SCAN": 19.7}, {"member": "random direction 4, along [−1 0.5 0.5 0.29], 24° from pointing at a bonded neighbour", "note": "This is the bulk crystal, in which the next layer stops an atom that would leave a monolayer.", "r²SCAN": 19.7}, {"member": "random direction 5, along [0.69 0.31 −1 −0.51], 31° from pointing at a bonded neighbour", "note": "This is the bulk crystal, in which the next layer stops an atom that would leave a monolayer.", "r²SCAN": 21.6}, {"member": "random direction 6, along [−1 0.73 0.27 −0.02], 55° from pointing at a bonded neighbour", "note": "This is the bulk crystal, in which the next layer stops an atom that would leave a monolayer.", "r²SCAN": 41.0}]}, {"quantity": "the threshold displacement energy for a vacancy and an interstitial, in eV", "methods_and_checks": ["Molecular dynamics in r²SCAN, in VASP, from rest, in cells of about 140 to 200 atoms. The damage may be among any of the crystal's elements, and not only the struck one. In crystals of this sort these thresholds haven't been checked against measurements. In oxides, the same method's least thresholds for O came out 60% and 72% under two measured ones."], "members": [{"member": "about 3° off [0 0 0 1], 48° from pointing at a bonded neighbour", "note": "This is the bulk crystal, in which the next layer stops an atom that would leave a monolayer.", "r²SCAN": 15.0}, {"member": "about 3° off [1 1 −2 0], 46° from pointing at a bonded neighbour", "note": "This direction was run again in a slightly larger cell of another shape. The first, which other directions use, repeats along the kick after only five metal atoms, and in MoS2 and WS2 kicks slid that whole endless row, which passed for damage. This is the bulk crystal, in which the next layer stops an atom that would leave a monolayer. At 42.8 eV a Mo–Mo distance fell to 1.58 Å, where these PAW files put two free atoms' energy 1.4 eV (3% of the kick) under that with all electrons. At 51.4 eV a Mo–Mo distance fell to 1.51 Å, where these PAW files put two free atoms' energy 2.1 eV (4% of the kick) under that with all electrons. At 56.3 eV a Mo–Mo distance fell to 1.48 Å, where these PAW files put two free atoms' energy 2.5 eV (4% of the kick) under that with all electrons. At 42.8 eV an atom ends 0.68 bonds from its own site, close to where that site would count as empty or not, so the threshold for a vacancy may rest on our choice of that limit. At 56.3 eV one of the 2 sites that count as empty has its own atom only 0.83 bonds away, so there may be one vacancy fewer. The damage at 42.8 eV lies in a narrow window, since the next stronger kick that was tried, 51.4 eV, left none.", "r²SCAN": 53.8}, {"member": "about 3° off [1 0 −1 0], 65° from pointing at a bonded neighbour", "note": "In this direction the damage was watched three times as long as in others, since that of one kick had healed, or seemed to change, after the usual time. This is the bulk crystal, in which the next layer stops an atom that would leave a monolayer. At 51.4 eV a site of Mo is filled only by an atom of S that is 0.53 bonds from it, and could also be called empty, so the threshold for a vacancy may rest on our rule for an empty site.", "r²SCAN": 53.8}, {"member": "about 3° off [−1 0 1 0], 38° from pointing at a bonded neighbour", "note": "This is the bulk crystal, in which the next layer stops an atom that would leave a monolayer. At 42.8 eV a site of Mo is filled only by an atom of S that is 0.53 bonds from it, and could also be called empty, so the threshold for a vacancy may rest on our rule for an empty site. At 46.9 eV a site of S is filled only by an atom of Mo that is 0.51 bonds from it, and could also be called empty, so the threshold for a vacancy may rest on our rule for an empty site. ", "r²SCAN": 49.1}, {"member": "about 3° off the line of one of its bonds, towards that neighbour, 3° from pointing at a bonded neighbour", "note": "This is the bulk crystal, in which the next layer stops an atom that would leave a monolayer.", "r²SCAN": 16.4}, {"member": "about 3° off the line of one of its bonds, away from that neighbour, 42° from pointing at a bonded neighbour", "note": "This is the bulk crystal, in which the next layer stops an atom that would leave a monolayer.", "r²SCAN": 26.0}, {"member": "random direction 1, along [−0.32 1 −0.68 −0.47], 16° from pointing at a bonded neighbour", "note": "The site that is emptied is one of S. This is the bulk crystal, in which the next layer stops an atom that would leave a monolayer.", "r²SCAN": 21.6}, {"member": "random direction 2, along [−1 0.52 0.48 0.11], 36° from pointing at a bonded neighbour", "note": "This is the bulk crystal, in which the next layer stops an atom that would leave a monolayer.", "r²SCAN": 31.1}, {"member": "random direction 3, along [1 −0.71 −0.29 −0.73], 24° from pointing at a bonded neighbour", "note": "This is the bulk crystal, in which the next layer stops an atom that would leave a monolayer.", "r²SCAN": 19.7}, {"member": "random direction 4, along [−1 0.5 0.5 0.29], 24° from pointing at a bonded neighbour", "note": "This is the bulk crystal, in which the next layer stops an atom that would leave a monolayer.", "r²SCAN": 19.7}, {"member": "random direction 5, along [0.69 0.31 −1 −0.51], 31° from pointing at a bonded neighbour", "note": "This is the bulk crystal, in which the next layer stops an atom that would leave a monolayer.", "r²SCAN": 23.7}, {"member": "random direction 6, along [−1 0.73 0.27 −0.02], 55° from pointing at a bonded neighbour", "note": "This is the bulk crystal, in which the next layer stops an atom that would leave a monolayer.", "r²SCAN": 41.0}]}, {"quantity": "the energy stored in the relaxed damage that the weakest damaging kick leaves, in eV", "methods_and_checks": ["Single points in VASP, without spin, on the damage that r²SCAN's molecular dynamics left, relaxed in r²SCAN. The members' damage may be of different kinds. These energies haven't been checked against measurements."], "members": [{"member": "about 3° off [0 0 0 1], 48° from pointing at a bonded neighbour", "note": "This is the bulk crystal, in which the next layer stops an atom that would leave a monolayer.", "r²SCAN": 7.3, "PBEsol": 7.17, "RPBE": 7.22, "HSE06": 8.1}, {"member": "about 3° off [1 1 −2 0], 46° from pointing at a bonded neighbour", "note": "This direction was run again in a slightly larger cell of another shape. The first, which other directions use, repeats along the kick after only five metal atoms, and in MoS2 and WS2 kicks slid that whole endless row, which passed for damage. This is the bulk crystal, in which the next layer stops an atom that would leave a monolayer. At 42.8 eV a Mo–Mo distance fell to 1.58 Å, where these PAW files put two free atoms' energy 1.4 eV (3% of the kick) under that with all electrons. At 51.4 eV a Mo–Mo distance fell to 1.51 Å, where these PAW files put two free atoms' energy 2.1 eV (4% of the kick) under that with all electrons. At 56.3 eV a Mo–Mo distance fell to 1.48 Å, where these PAW files put two free atoms' energy 2.5 eV (4% of the kick) under that with all electrons. At 42.8 eV an atom ends 0.68 bonds from its own site, close to where that site would count as empty or not, so the threshold for a vacancy may rest on our choice of that limit. At 56.3 eV one of the 2 sites that count as empty has its own atom only 0.83 bonds away, so there may be one vacancy fewer. The damage at 42.8 eV lies in a narrow window, since the next stronger kick that was tried, 51.4 eV, left none.", "r²SCAN": 11.73, "PBEsol": 11.17, "RPBE": 11.43, "HSE06": 12.0}, {"member": "about 3° off [1 0 −1 0], 65° from pointing at a bonded neighbour", "note": "In this direction the damage was watched three times as long as in others, since that of one kick had healed, or seemed to change, after the usual time. This is the bulk crystal, in which the next layer stops an atom that would leave a monolayer. At 51.4 eV a site of Mo is filled only by an atom of S that is 0.53 bonds from it, and could also be called empty, so the threshold for a vacancy may rest on our rule for an empty site.", "r²SCAN": 9.2, "PBEsol": 8.83, "RPBE": 8.86, "HSE06": 9.85}, {"member": "about 3° off [−1 0 1 0], 38° from pointing at a bonded neighbour", "note": "This is the bulk crystal, in which the next layer stops an atom that would leave a monolayer. At 42.8 eV a site of Mo is filled only by an atom of S that is 0.53 bonds from it, and could also be called empty, so the threshold for a vacancy may rest on our rule for an empty site. At 46.9 eV a site of S is filled only by an atom of Mo that is 0.51 bonds from it, and could also be called empty, so the threshold for a vacancy may rest on our rule for an empty site. ", "r²SCAN": 9.2, "PBEsol": 8.83, "RPBE": 8.86, "HSE06": 9.85}, {"member": "about 3° off the line of one of its bonds, towards that neighbour, 3° from pointing at a bonded neighbour", "note": "This is the bulk crystal, in which the next layer stops an atom that would leave a monolayer.", "r²SCAN": 11.01, "PBEsol": 10.48, "RPBE": 10.7, "HSE06": 11.44}, {"member": "about 3° off the line of one of its bonds, away from that neighbour, 42° from pointing at a bonded neighbour", "note": "This is the bulk crystal, in which the next layer stops an atom that would leave a monolayer.", "r²SCAN": 8.77, "PBEsol": 8.48, "RPBE": 8.58, "HSE06": 9.45}, {"member": "random direction 1, along [−0.32 1 −0.68 −0.47], 16° from pointing at a bonded neighbour", "note": "The site that is emptied is one of S. This is the bulk crystal, in which the next layer stops an atom that would leave a monolayer.", "r²SCAN": 6.01, "PBEsol": 5.55, "RPBE": 5.85, "HSE06": 6.06}, {"member": "random direction 2, along [−1 0.52 0.48 0.11], 36° from pointing at a bonded neighbour", "note": "This is the bulk crystal, in which the next layer stops an atom that would leave a monolayer.", "r²SCAN": 8.67, "PBEsol": 8.39, "RPBE": 8.5, "HSE06": 9.37}, {"member": "random direction 3, along [1 −0.71 −0.29 −0.73], 24° from pointing at a bonded neighbour", "note": "This is the bulk crystal, in which the next layer stops an atom that would leave a monolayer.", "r²SCAN": 8.67, "PBEsol": 8.4, "RPBE": 8.5, "HSE06": 9.37}, {"member": "random direction 4, along [−1 0.5 0.5 0.29], 24° from pointing at a bonded neighbour", "note": "This is the bulk crystal, in which the next layer stops an atom that would leave a monolayer.", "r²SCAN": 8.67, "PBEsol": 8.4, "RPBE": 8.51, "HSE06": 9.38}, {"member": "random direction 5, along [0.69 0.31 −1 −0.51], 31° from pointing at a bonded neighbour", "note": "This is the bulk crystal, in which the next layer stops an atom that would leave a monolayer.", "r²SCAN": 8.8, "PBEsol": 8.41, "RPBE": 8.43, "HSE06": 9.2}, {"member": "random direction 6, along [−1 0.73 0.27 −0.02], 55° from pointing at a bonded neighbour", "note": "This is the bulk crystal, in which the next layer stops an atom that would leave a monolayer.", "r²SCAN": 9.2, "PBEsol": 8.89, "RPBE": 8.94, "HSE06": 9.83}], "agreement": {"margin": 0.2, "all methods": {"on_each_member's_sign": {"agree": 12, "disagree": 0}, "on_each_pair's_order": {"agree": 53, "disagree": 0, "too_close_to_tell": 13}}, "PBEsol against r²SCAN": {"on_each_member's_sign": {"agree": 12, "disagree": 0}, "on_each_pair's_order": {"agree": 53, "disagree": 0, "too_close_to_tell": 13}, "mean_difference": -0.352, "mean_absolute_difference_as_percent_of_the_mean_size": 3.9, "mean_absolute_difference_in_changes_between_members_as_percent_of_their_mean_size": 8.9}, "RPBE against r²SCAN": {"on_each_member's_sign": {"agree": 12, "disagree": 0}, "on_each_pair's_order": {"agree": 53, "disagree": 0, "too_close_to_tell": 13}, "mean_difference": -0.238, "mean_absolute_difference_as_percent_of_the_mean_size": 2.7, "mean_absolute_difference_in_changes_between_members_as_percent_of_their_mean_size": 6.9}, "HSE06 against r²SCAN": {"on_each_member's_sign": {"agree": 12, "disagree": 0}, "on_each_pair's_order": {"agree": 53, "disagree": 0, "too_close_to_tell": 13}, "mean_difference": 0.556, "mean_absolute_difference_as_percent_of_the_mean_size": 6.2, "mean_absolute_difference_in_changes_between_members_as_percent_of_their_mean_size": 15.2}}}]}